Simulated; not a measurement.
{"formula": "CsAcGeS4", "space_group": "P2_1/m", "property": "refractive index and optical absorption", "method": {"name": "r²SCAN+rVV10 by independent particles, moved to HSE06's gap, without excitons, local fields, phonons or spin–orbit coupling", "program": "dft", "known_error": "In our tests on 54 crystals with direct gaps over 1.2 eV, it missed the refractive index measured below the gap by 3% on average, while Abbe numbers were about a quarter too high, and absorption near the edge was often only half the measured."}, "notes": ["The onsets share the error of HSE06's gap. In our tests on 150 semiconductors to which it gave 1 to 4 eV, HSE06 missed the measured gap by 0.3 eV on average, and was up to about 1 eV too narrow in ionic ones.", "Coordinates of k are in the reciprocal axes of the conventional cell.", "The remaining notes are on the crystal's structure and ground state.", "The gap in r²SCAN+rVV10 is typically 20 to 30% too narrow, by our tests."], "values": {"refractive_index_at_long_wavelengths": 2.14, "electronic_permittivity": 4.57, "refractive_index_at_589_nm": 2.21, "refractive_index_at_589_nm_by_polarisation": {"at 39° from c": 2.17, "along b": 2.21, "at 20° from a": 2.25}, "birefringence_at_long_wavelengths": 0.065, "birefringence_at_589_nm": 0.078, "abbe_number": 21, "onset_of_direct_absorption_at_1_per_μm_eV": 3.92, "onset_above_band_gap_eV": 0.41, "onset_of_direct_absorption_at_10_per_μm_eV": 4.51, "direct_absorption_at_589_nm_per_μm": 0, "efficiency_of_an_ideal_solar_cell_0.5_μm_thick_by_direct_absorption_percent": 0.2}, "structure": {"cell": {"a": 6.736, "b": 6.817, "c": 9.495, "beta": 108.73}, "sites": [["Cs", "2e", 0.2213, 0.25, 0.4331], ["Ac", "2e", 0.2642, 0.25, 0.9515], ["Ge", "2e", 0.6985, 0.25, 0.8153], ["S", "2e", 0.8862, 0.25, 0.0569], ["S", "2e", 0.8949, 0.25, 0.6717], ["S", "4f", 0.4858, 0.5055, 0.7807]], "relaxed_in": "r²SCAN+rVV10", "starting_structure": "a calculated one from the Alexandria database"}, "ground_state": {"method": "r²SCAN+rVV10", "program": "dft", "energy_above_hull_meV_per_atom": 0, "magnetic_order": "none"}, "notes_on_the_results": {"notes": ["Every transition is moved up by 0.65 eV, which makes the least direct gap 3.65 eV, as in HSE06. The band gap in HSE06 is 3.52 eV, and without phonons nothing is absorbed between the two.", "The transition across r²SCAN+rVV10's least direct gap, at the zone-boundary point k = (0.5, 0, 0), is weak: its Kane energy 2|p|²/m is 0.05 eV, as a mean over polarisations. The first transition at that point whose mean Kane energy is 1 eV or more lies 0.77 eV higher.", "Some polarisation reaches 1 per μm at 3.80 eV, and at 4.17 eV all of them do, a spread of 0.37 eV. The first polarisation lies along b and the last at 46° from a, 90° apart. In between, the strongest absorption falls back to 0.81 per μm, at 3.86 eV.", "Up to 11 eV, the mean ε₂, smoothed by 0.1 eV, has a peak of 9.7 at 7.3 eV."]}, "run_times": {"this_property": ["HSE06 single point with band energies (14 atoms, 24 k-points, bands at 3 k-points): 24 s on 32 vCPUs (Intel Xeon).", "r²SCAN+rVV10 single point with independent-particle optics, 2 runs (14 atoms, 48 k-points): 78 s (1 k-point for the optics, 55 empty bands) and 27 min (97 empty bands, k·p interpolation between the k-points) on 4 vCPUs (Intel Xeon).", "Together these used 2.1 vCPU-hours."]}}